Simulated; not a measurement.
{"formula": "K2LaNpS4", "space_group": "P2/m", "property": "magnetic ground state among collinear orders", "method": {"name": "r²SCAN+rVV10", "program": "dft", "known_error": "On compounds of Ce, Yb and the actinides in our tests, it told rightly whether a magnet has a net moment or is an antiferromagnet in 29 of 41, and gave moments to 30 of 43 that have no magnetic order."}, "notes": ["The moments are spins alone, and a site's is that within a sphere whose radius is about 0.4 of its atom's shortest bond.", "The values with spin–orbit coupling rest on a further run, with no atom moved and the spins started along c. All the others leave it out. A small change in an actinide's spin doesn't show that the coupling matters little.", "A partly filled 5f shell has several states in r²SCAN, and a calculation can end in one that is up to 0.1 eV per atom above the lowest, with another gap and another ranking of the magnetic orders.", "The moments on neptunium are the spins alone, without the orbital moment, which opposes the spin and is usually as large or larger. The real moments on neptunium, and their order, may be quite different, or they may vanish.", "r²SCAN puts the filled 5f levels of neptunium too high and the empty ones too low, so the real gap may be much wider than r²SCAN's.", "With spin–orbit coupling a gap in r²SCAN+rVV10 is usually too narrow, so it needn't be nearer the real one than the gap without."], "caution": "Some of these results are doubtful; see the notes after them.", "structure": {"cell": {"a": 7.294, "b": 4.208, "c": 7.664, "beta": 108.43}, "sites": [["K", "1a", 0, 0, 0], ["K", "1e", 0.5, 0.5, 0], ["La", "1f", 0, 0.5, 0.5], ["Np", "1g", 0.5, 0, 0.5], ["S", "2m", 0.243, 0, 0.7116], ["S", "2n", 0.2688, 0.5, 0.2907]], "relaxed_in": "r²SCAN+rVV10", "starting_structure": "a calculated one from the Alexandria database"}, "values": {"magnetic_order": "antiferromagnetic", "kind_of_order_is_decided_in_this_method": false, "net_moment_μB_per_formula_unit": 0.0, "site_moments_μB": {"Np": [3.67, -3.67]}, "with_spin_orbit": {"sizes_of_spin_moments_μB": {"Np": 3.53}}, "without_it_on_the_same_k_points": {"sizes_of_spin_moments_μB": {"Np": 3.67}}, "list_of_orders": [{"order": "the ground state's order (spins opposed in none of the Np–Np pairs at 4.21 Å, all at 7.29 Å and none at 7.66 Å)", "energy_meV_per_magnetic_atom": -1.8}, {"order": "spins opposed in none of the Np–Np pairs at 4.21 Å, all at 7.29 Å and all at 7.66 Å", "energy_meV_per_magnetic_atom": -1.6}, {"order": "spins opposed in none of the Np–Np pairs at 4.21 Å, none at 7.29 Å and all at 7.66 Å", "energy_meV_per_magnetic_atom": 0.0}, {"order": "parallel spins", "energy_meV_per_magnetic_atom": 0}, {"order": "spins opposed in all of the Np–Np pairs at 4.21 Å, all at 7.29 Å and none at 7.66 Å", "energy_meV_per_magnetic_atom": 4.6}]}, "ground_state": {"method": "r²SCAN+rVV10", "program": "dft", "energy_above_hull_meV_per_atom": 1}, "notes_on_the_results": {"notes": ["By their coarse meshes of k-points, the list's energies can be several meV off.", "The magnetic order is undecided, since the lowest states are too close to rank with confidence. One of them has a net moment of 4.0 μB per formula unit, and the values are for another. Spins are parallel out to 4.21 Å, and opposed in all of the Np–Np pairs at 7.29 Å and in none at 7.66 Å. The spins form alternating (100) layers, 6.9 Å apart.", "This is the lowest state found from nine collinear starts. The list's distances and energies, per Np, are from rougher runs with fewer k-points, on the structure relaxed from parallel spins. With the full k-points, and relaxed only where that promised a gain, this state lies 0.6 meV per Np below parallel spins. Relaxing this order promised next to no gain, so its structure is the one to which the parallel start relaxed. The gap depends on the order: in r²SCAN+rVV10 and on the same k-points, another state, with a net moment of 4.0 μB per formula unit, has a gap that is 0.16 eV narrower. The list leaves out further states, from +5.1 up.", "A run with spin–orbit coupling can settle in several states, so it was started both afresh and from the saved density of a run without the coupling. The start from the density gives the values with the coupling, since it ended 166 meV per Np atom below the fresh start, which had a gap of 0.40 eV. These starts can't rule out a still lower state. Each run that read the density was on the DFT code, and its time includes a repeat of the run that saved it."]}}